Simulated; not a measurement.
{"formula": "Ba2Rh3Sn", "space_group": "R-3m", "property": "Mössbauer parameters", "of": {"nucleus": "119Sn"}, "method": {"name": "r²SCAN", "program": "dft", "known_error": "In our tests its isomer shifts missed 27 measured ones by 0.12 mm/s on average, and its splittings were typically a quarter off, and too large for tin(II)."}, "notes": ["The parameters are for atoms at rest. Velocities are for the γ ray of 23.87 keV. The splitting has the sign of eQVzz, for the excited level's tabulated quadrupole moment Q of −132 mb (Stone, IAEA, INDC(NDS)-0833, 2021).", "The isomer shift is against CaSnO₃ or SnO₂, from the density at the nucleus by a straight line that is fitted to the measured shifts of 27 sites. How well it ranks similar crystals hasn't been tested.", "Spin–orbit coupling is left out, which can move the gradients at and beside Sn. In our tests it moved some heavy elements' by next to nothing, and Bi's in Bi₂Se₃ by over half."], "values": {"sites": {"Sn": {"isomer_shift_mm_per_s": 1.65, "quadrupole_splitting_mm_per_s": 0.98, "Vzz_1e21_V_per_m2": -11.8, "asymmetry": 0, "Vzz_axis": "along c"}}}, "structure": {"cell": {"a": 6.008, "c": 12.711}, "sites": [["Ba", "6c", 0, 0, 0.3688], ["Rh", "9d", 0.5, 0, 0.5], ["Sn", "3a", 0, 0, 0]], "relaxed_in": "r²SCAN", "starting_structure": "a calculated one from the Alexandria database"}, "ground_state": {"method": "r²SCAN", "program": "dft", "energy_above_hull_meV_per_atom": 14, "magnetic_order": "none"}, "notes_on_the_results": {"notes": ["By Löwdin's projections, Sn's valence shell holds 1.24 s and 2.74 p electrons, of which the p orbital along the axis of Vzz holds 1.03 electrons, and the two across it 0.85 each on average. These counts move charge from anions to cations, so they compare only between sites with like neighbours, and to about 0.03 electron. In our tests an imbalance of under 0.2 electron followed the gradient poorly. In a few test crystals an s electron was worth about +3.6 mm/s of shift, and a p electron −0.4."]}, "run_times": {"this_property": ["r²SCAN single point with electric field gradients (6 atoms, 15×15×15 k-mesh): 9 s on 16 vCPUs (AMD EPYC).", "r²SCAN single point with electric field gradients (6 atoms, 12×12×12 k-mesh): 22 s on 4 vCPUs (AMD EPYC).", "r²SCAN single point (6 atoms, 676 k-points): 15 s on 4 vCPUs (AMD EPYC).", "Together these used 4.9 vCPU-minutes."]}}